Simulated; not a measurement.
{"formula": "C26H28O2S4", "space_group": "P-1", "property": "electric field gradients and quadrupole couplings", "method": {"name": "r²SCAN+rVV10", "program": "dft", "known_error": "In our tests on 74 crystals, 83 quadrupole couplings of various elements lay typically 10% from the measured ones, and within 25% four times in five, though small ones can be far off."}, "notes": ["The gradients are for atoms at rest. Vzz is the tensor's principal value of largest size. A coupling is the size of eQVzz/h, for the isotope's tabulated quadrupole moment Q (Stone, IAEA, INDC(NDS)-0833, 2021). A site's number counts its element's sites in the structure's order.", "Our tests had no ²H. Where water or a CH₃, NH₃ or NH₄ group turns, a measured coupling is an average, and can be far smaller."], "caution": "Some of these results are doubtful; see the notes after them.", "structure": {"cell": {"a": 5.631, "b": 8.972, "c": 11.439, "alpha": 79.24, "beta": 80.31, "gamma": 86.6}, "sites": [["C", "2i", 0.028, 0.2135, 0.3748], ["C", "2i", 0.163, 0.7006, 0.5499], ["C", "2i", 0.2148, 0.1239, 0.04], ["C", "2i", 0.2212, 0.3086, 0.296], ["C", "2i", 0.2507, 0.1708, 0.6708], ["C", "2i", 0.3495, 0.8055, 0.4684], ["C", "2i", 0.4125, 0.8018, 0.0869], ["C", "2i", 0.4183, 0.6177, 0.8276], ["C", "2i", 0.4298, 0.2785, 0.5872], ["C", "2i", 0.4475, 0.2629, 0.2453], ["C", "2i", 0.4584, 0.5216, 0.1649], ["C", "2i", 0.4598, 0.0755, 0.9871], ["C", "2i", 0.4611, 0.3352, 0.9008], ["H", "2i", 0.0599, 0.8438, 0.6828], ["H", "2i", 0.0772, 0.6381, 0.4954], ["H", "2i", 0.1139, 0.1229, 0.4333], ["H", "2i", 0.0892, 0.2306, 0.7075], ["H", "2i", 0.193, 0.0874, 0.6237], ["H", "2i", 0.2548, 0.6158, 0.6104], ["H", "2i", 0.2281, 0.814, 0.1301], ["H", "2i", 0.2367, 0.631, 0.8743], ["H", "2i", 0.2658, 0.8764, 0.3962], ["H", "2i", 0.3292, 0.1084, 0.7473], ["H", "2i", 0.3442, 0.3459, 0.5144], ["H", "2i", 0.4082, 0.8835, 0.5206], ["H", "2i", 0.4875, 0.8541, 0.7392], ["H", "2i", 0.4866, 0.3601, 0.6365], ["O", "2i", 0.0631, 0.0513, 0.1125], ["S", "2i", 0.1738, 0.5003, 0.2515], ["S", "2i", 0.166, 0.3213, 0.9793]], "relaxed_in": "r²SCAN+rVV10", "starting_structure": "a measured one from the Crystallography Open Database"}, "values": {"sites": {"C1": {"Vzz_1e21_V_per_m2": 0.95, "asymmetry": 0.32}, "C2": {"Vzz_1e21_V_per_m2": 0.67, "asymmetry": 0.8}, "C3": {"Vzz_1e21_V_per_m2": 3.06, "asymmetry": 0.89}, "C4": {"Vzz_1e21_V_per_m2": -2.68, "asymmetry": 0.22}, "C5": {"Vzz_1e21_V_per_m2": 0.43, "asymmetry": 0.43}, "C6": {"Vzz_1e21_V_per_m2": 0.33, "asymmetry": 0.84}, "C7": {"Vzz_1e21_V_per_m2": 1.81, "asymmetry": 0.36}, "C8": {"Vzz_1e21_V_per_m2": 2.39, "asymmetry": 0.27}, "C9": {"Vzz_1e21_V_per_m2": -0.49, "asymmetry": 0.57}, "C10": {"Vzz_1e21_V_per_m2": 1.85, "asymmetry": 0.16}, "C11": {"Vzz_1e21_V_per_m2": -1.92, "asymmetry": 0.59}, "C12": {"Vzz_1e21_V_per_m2": 1.95, "asymmetry": 0.78}, "C13": {"Vzz_1e21_V_per_m2": -2.52, "asymmetry": 0.23}, "H1": {"Vzz_1e21_V_per_m2": 2.63, "asymmetry": 0.02, "isotope": "2H", "quadrupole_coupling_size_MHz": 0.182, "highest_NQR_line_MHz": 0.137}, "H2": {"Vzz_1e21_V_per_m2": 2.71, "asymmetry": 0.03, "isotope": "2H", "quadrupole_coupling_size_MHz": 0.187, "highest_NQR_line_MHz": 0.142}, "H3": {"Vzz_1e21_V_per_m2": 2.72, "asymmetry": 0.04, "isotope": "2H", "quadrupole_coupling_size_MHz": 0.188, "highest_NQR_line_MHz": 0.143}, "H4": {"Vzz_1e21_V_per_m2": 2.87, "asymmetry": 0.02, "isotope": "2H", "quadrupole_coupling_size_MHz": 0.198, "highest_NQR_line_MHz": 0.15}, "H5": {"Vzz_1e21_V_per_m2": 2.83, "asymmetry": 0.02, "isotope": "2H", "quadrupole_coupling_size_MHz": 0.195, "highest_NQR_line_MHz": 0.148}, "H6": {"Vzz_1e21_V_per_m2": 2.68, "asymmetry": 0.04, "isotope": "2H", "quadrupole_coupling_size_MHz": 0.185, "highest_NQR_line_MHz": 0.141}, "H7": {"Vzz_1e21_V_per_m2": 2.87, "asymmetry": 0.07, "isotope": "2H", "quadrupole_coupling_size_MHz": 0.199, "highest_NQR_line_MHz": 0.152}, "H8": {"Vzz_1e21_V_per_m2": 2.91, "asymmetry": 0.07, "isotope": "2H", "quadrupole_coupling_size_MHz": 0.201, "highest_NQR_line_MHz": 0.154}, "H9": {"Vzz_1e21_V_per_m2": 2.69, "asymmetry": 0.02, "isotope": "2H", "quadrupole_coupling_size_MHz": 0.186, "highest_NQR_line_MHz": 0.14}, "H10": {"Vzz_1e21_V_per_m2": 2.8, "asymmetry": 0.01, "isotope": "2H", "quadrupole_coupling_size_MHz": 0.194, "highest_NQR_line_MHz": 0.146}, "H11": {"Vzz_1e21_V_per_m2": 2.71, "asymmetry": 0.02, "isotope": "2H", "quadrupole_coupling_size_MHz": 0.188, "highest_NQR_line_MHz": 0.142}, "H12": {"Vzz_1e21_V_per_m2": 2.71, "asymmetry": 0.03, "isotope": "2H", "quadrupole_coupling_size_MHz": 0.187, "highest_NQR_line_MHz": 0.142}, "H13": {"Vzz_1e21_V_per_m2": 2.9, "asymmetry": 0.06, "isotope": "2H", "quadrupole_coupling_size_MHz": 0.201, "highest_NQR_line_MHz": 0.154}, "H14": {"Vzz_1e21_V_per_m2": 2.74, "asymmetry": 0.02, "isotope": "2H", "quadrupole_coupling_size_MHz": 0.189, "highest_NQR_line_MHz": 0.143}, "O": {"Vzz_1e21_V_per_m2": -14.6, "asymmetry": 0.06, "Vzz_axis": "at 88° to its shortest bond (to C)", "isotope": "17O", "quadrupole_coupling_size_MHz": 9.04, "highest_NQR_line_MHz": 2.71}, "S1": {"Vzz_1e21_V_per_m2": 16.4, "asymmetry": 0.58, "isotope": "33S", "quadrupole_coupling_size_MHz": 27.6, "highest_NQR_line_MHz": 14.5}, "S2": {"Vzz_1e21_V_per_m2": -17.2, "asymmetry": 0.95, "isotope": "33S", "quadrupole_coupling_size_MHz": 28.9, "highest_NQR_line_MHz": 16.5}}}, "ground_state": {"method": "r²SCAN+rVV10", "program": "dft", "energy_above_hull_meV_per_atom": 137, "magnetic_order": "none"}, "notes_on_the_results": {"notes": ["By Löwdin's projections, O's p orbital along the axis of Vzz holds 1.79 electrons, and the two across it 1.46 each on average. These counts move charge from anions to cations, so they compare only between sites with like neighbours, and to about 0.03 electron. In our tests such counts followed large changes of a gradient, but not always those of about 10%.", "Where the asymmetry is near 1, Vzz's sign and axis say little.", "The remaining notes are on the crystal's structure and ground state.", "Its volume ends 5% smaller than in the measured structure from which it began. The calculation leaves out thermal and zero-point expansion.", "In our tests on crystals of molecules, so narrow a gap in r²SCAN+rVV10 was typically 25 to 40% narrower than HSE06's, which may itself be too narrow."]}, "run_times": {"this_property": ["r²SCAN+rVV10 single point with electric field gradients (60 atoms, 84 k-points): 48 s on 16 vCPUs (Intel Xeon).", "r²SCAN+rVV10 single point (60 atoms, 84 k-points): 23 s on 16 vCPUs (AMD EPYC).", "Together these used 19 vCPU-minutes."]}}